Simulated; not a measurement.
{"formula": "LaNi4Pd", "space_group": "Cmmm", "property": "optical response and colour of a metal", "method": {"name": "r²SCAN", "program": "dft", "known_error": "In our tests on 21 metals, its reflectance near 633 nm missed the measured one by 4 percentage points in the median, but by 19 to 28 in copper, TiN and AuAl₂, and in an earlier test by 38 in VN."}, "notes": ["The spectrum is that of independent particles, without local fields or spin–orbit coupling. The free electrons' damping isn't calculated, but taken as 0.1 eV. The transitions between bands are smeared by 0.1 eV, and their lifetimes, which would smooth peaks and dips, are left out.", "A reflectance is a flat surface's at normal incidence, and the colour is that of its mirror reflection in daylight. They and ε are means over polarisations. The film is free-standing and has that mean ε, and the sunlight is AM1.5G. The sphere is far smaller than the wavelength, and a value for a range is a mean over photon energy.", "These are the figures of the magnetic order that is given, and can change much with that order. The plasma energy and colour can be far off if the moments are false. r²SCAN misplaces the f levels of La, so the transitions from or to them are unreliable.", "The lowest plasmon is taken as the first energy at which ε₁ rises through zero with an ε₂ under 2, or under 5 if that zero is sharp. The strongest peak of energy loss can lie far higher. Over 8 eV ε₁ often grazes zero, so the plasmon can be many eV wide, and another zero could have counted. Its energy hasn't been tested against measurement.", "The remaining notes are on the crystal's structure and ground state.", "r²SCAN can give a metal moments that are too large, or that the real one lacks, and can choose the wrong order."], "values": {"unscreened_plasma_energy_of_free_electrons_eV": 3.95, "least_unscreened_plasma_energy_over_polarisations_eV": 3.38, "polarisation_of_plasmon_and_onset": "along c", "lowest_plasmon_eV": 8.48, "interband_onset_eV": null, "reflectance_percent": {"450 nm": 56, "550 nm": 58, "633 nm": 60, "650 nm": 61}, "permittivity_at_633_nm": {"ε1": -4.1, "ε2": 23}, "interband_ε2": {"0.5 eV": 56, "0.75 eV": 43, "1 eV": 39, "1.25 eV": 34, "1.5 eV": 29, "2 eV": 22, "3 eV": 14, "5 eV": 7.1}, "plasmonic_quality_−ε1/ε2_at_633_nm": 0.18, "colour_CIELAB": {"L*": 81, "a*": 1, "b*": 2, "C*": 2}, "sunlight_absorbed_by_an_opaque_piece_percent": 39, "daylight_through_a_10_nm_film_percent": 21, "width_of_hyperbolic_range_eV": 0.0, "absorption_of_a_small_sphere_in_water_um2_per_um3": {"400 to 700 nm": 15, "700 to 1350 nm": 4.3}, "mean_interband_ε2_from_800_to_2500_nm": 39}, "structure": {"cell": {"a": 4.872, "b": 9.166, "c": 4.001}, "sites": [["La", "2a", 0, 0, 0], ["Ni", "4f", 0.25, 0.25, 0.5], ["Ni", "4i", 0, 0.3116, 0], ["Pd", "2c", 0.5, 0, 0.5]], "relaxed_in": "r²SCAN", "starting_structure": "a guess, made by putting other elements into another crystal's structure, and relaxing or resizing it with learned potentials"}, "ground_state": {"method": "r²SCAN", "program": "dft", "energy_above_hull_meV_per_atom": 14, "magnetic_order": "ferromagnetic"}, "notes_on_the_results": {"notes": ["The free electrons' plasma energy is 3.95 eV (4.0 along a, 3.4 along b and 4.4 along c). The plasmon is given for light polarised along c, where the crystal conducts best. With the transitions between bands, the lowest plasmon lies at 8.48 eV, where that polarisation's ε₁ rises through zero and ε₂, with the free electrons' part, is 1.9.", "For light polarised along c, the ε₂ of the transitions between bands is already over 1 at 0.3 eV, the lowest energy that is looked at, so no onset is given. A clear window, in which it stays under 1 just above the plasmon, is looked for only where the plasmon lies under 5 eV.", "At 633 nm, depending on the polarisation, it reflects 59% along a, 59% along b and 64% along c, a contrast of 5 points.", "The absorption of a small sphere of it in water has no strong, clear peak between 0.5 and 5 eV, but rises to 74 μm² per μm³ by 5 eV. The sphere's plasmon needs ε₁ near −3.5 and a small ε₂.", "From 0.72 eV to 1.89 eV, ε₁ is negative for one polarisation and positive for another. But to count as hyperbolic it has to be larger in size than ε₂ in both, and no such range is 0.05 eV wide. Within that stretch it comes nearest at 1.21 eV, where ε is 2.6 + 33i along a, 9.9 + 33i along b and −20 + 40i along c."]}, "run_times": {"this_property": ["r²SCAN single point with independent-particle optics (6 atoms, 960 k-points, 65 empty bands, k·p interpolation between the k-points, spin-polarised): 92 min on 4 vCPUs (AMD EPYC)."]}}